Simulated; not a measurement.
{"formula": "La2Pt4In3", "space_group": "Cmce", "property": "orbital make-up of the electronic states", "method": {"name": "r²SCAN, with Löwdin's projections of the states", "program": "our DFT code", "known_error": "In our tests on 61 crystals, our DFT code and VASP agreed within 0.05 eV on a centre and 1 point on a share nine times in ten, but another choice of orbitals often changes a share by 10 to 60% of itself, and typically moves a centre by 0.1 eV, or by 0.3 for an early metal's d and 0.7 for a metal's p."}, "notes": ["Our DFT code projects the states on free atoms' orbitals, made orthogonal by Löwdin's method, and our own script averages over energy, so counts and shares are approximate.", "A shell's centre is the mean energy of the middle 80% of its filled states, over all its element's atoms, and its marks are the means around their 10% and 90% points. Its count includes its share of the bonds, so a formally empty shell has one too.", "Energies are from the Fermi level, and states are counted down to −12 eV, or −17 for La 5d, In 5s and In 5p. A shell may have gaps between its marks, so its centre is a mean and needn't be a level. Weight in a distant band can pull a mark far out, and the centre too.", "Densities of states are of both spins, and are converged to about 5%, except beside narrow peaks and in dips. Those at the Fermi level are averaged over about 0.1 eV, so beside a steep edge they take in its tail.", "The rest of the states lies in shells that aren't named, such as most elements' outer s, or in no orbital, as between the atoms. Most metals' empty p shells aren't projected on, so their neighbours' counts and shares take in part of that weight.", "The d shell of La is wide enough to take in part of the neighbours' states, so its weight in the filled states and at the Fermi level can be too high.", "The f shell of La is empty in the free atom, so its count is mixed in from other states, and its weight in the filled states and at the Fermi level depends much on the projection.", "These states are calculated without spin–orbit coupling, which would split In 5p and Pt 5d."], "values": {"filled_shells": {"La 5d": {"electrons_per_atom": 2.1, "centre_eV": -2.99, "lower_mark_eV": -6.2, "upper_mark_eV": -0.4}, "La 4f": {"electrons_per_atom": 0.2, "centre_eV": -2.33, "lower_mark_eV": -4.4, "upper_mark_eV": -0.3}, "Pt 5d": {"electrons_per_atom": 9.0, "centre_eV": -3.43, "lower_mark_eV": -4.8, "upper_mark_eV": -2.1}, "In 5s": {"electrons_per_atom": 1.1, "centre_eV": -6.28, "lower_mark_eV": -8.4, "upper_mark_eV": -1.5}, "In 5p": {"electrons_per_atom": 2.1, "centre_eV": -3.34, "lower_mark_eV": -6.6, "upper_mark_eV": -0.5}}, "states_at_the_fermi_level_per_eV_per_atom": 0.5, "mean_states_per_eV_per_atom_in_ranges_from_the_fermi_level": {"−1.5 to 0 eV": 0.43, "−0.3 to 0 eV": 0.44, "0 to 0.3 eV": 0.54, "0 to 1.5 eV": 0.54}, "shares_at_the_fermi_level_percent": {"In 5p": 28, "La 5d": 27, "Pt 5d": 25, "La 4f": 3, "In 5s": 3, "the rest": 12}, "states_at_the_fermi_level_per_eV_per_atom_of_its_element": {"La 5d": 0.62, "La 4f": 0.078, "Pt 5d": 0.29, "In 5s": 0.047, "In 5p": 0.43}}, "structure": {"cell": {"a": 6.028, "b": 17.013, "c": 7.564}, "sites": [["La", "8f", 0, 0.1032, 0.4137], ["Pt", "8e", 0.25, 0.4291, 0.25], ["Pt", "8f", 0, 0.1675, 0.0261], ["In", "4a", 0, 0, 0], ["In", "8e", 0.25, 0.265, 0.25]], "relaxed_in": "r²SCAN", "starting_structure": "a calculated one from the Alexandria database"}, "ground_state": {"method": "r²SCAN", "program": "our DFT code", "energy_above_hull_meV_per_atom": 31, "magnetic_order": "none"}, "notes_on_the_results": {"notes": ["Within 1.5 eV of the Fermi level the density of states, per eV and atom and averaged over about 0.1 eV, is highest (0.72) at the upper end of that range. Within 1.5 eV of the Fermi level it is lowest (0.34) at −1.30 eV."]}, "run_times": {"this_property": ["Our DFT code, r²SCAN single point with density of states (18 atoms, 180 k-points, 1,296-point k-mesh for the density of states): 74 s on 16 vCPUs (AMD EPYC)."]}}